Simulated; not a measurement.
{"formula": "Pt2AgAu", "space_group": "R3m", "property": "relaxed structure and formation energy", "method": {"name": "r²SCAN", "program": "dft", "known_error": "On alloys and other crystals with few anions or none in our tests, it missed measured formation enthalpies by 0.05 eV per atom and volumes by 1.5% on average. Its competing phases and elements may have used any of our builds. Put on one zero, their energies agreed within 0.13 meV per atom in nine of ten, but about one magnetic run in fifty ended in another state."}, "notes": ["A learned potential took the relaxation's first steps, and DFT finished it. No distortion of lower symmetry was looked for, except any that an order of spins or orbitals brings, so the crystal may be unstable against one.", "The values with spin–orbit coupling rest on a further run, with no atom moved. All the others leave it out.", "The hull is built from a list of measured and predicted phases of these elements, in the same method. Most of those were relaxed by a learned potential and then loosely by DFT, which in a few left the potential's cell as it was.", "In our tests the cohesive energies of 22 transition metals missed by 0.4 eV per atom on average, and a compound carries its elements' errors in proportion.", "The states at the Fermi level are averaged over about 0.1 eV.", "A label such as Pt1 counts that element's sites, in the structure's order.", "The formation energy is relative to fcc Pt, fcc Ag and fcc Au."], "values": {"formation_energy_eV_per_atom": -0.01, "energy_above_hull_meV_per_atom": 37, "cohesive_energy_eV_per_atom": 4.42, "band_gap_eV": 0.0, "states_at_fermi_level_per_eV_per_atom": 0.64, "unenhanced_sommerfeld_coefficient_mJ_per_K2_per_mol_of_atoms": 1.5, "density_g_per_cm3": 17.84, "volume_Å3_per_atom": 16.17, "magnetic_order": "none", "formation_energy_with_spin_orbit_eV_per_atom": -0.012, "band_gap_with_spin_orbit_eV": 0.0, "states_at_fermi_level_with_spin_orbit_per_eV_per_atom": 0.56, "dimensions_of_bonding": 3, "is_polar": true, "nearest_neighbours_Å": {"Ag–Ag": 2.81, "Au–Au": 2.81, "Pt–Pt": 2.81}, "neighbours": {"Pt1": "9 Pt (6 at 2.81 and 3 at 2.83 Å) and 3 Au at 2.89 Å [cuboctahedron]", "Pt2": "9 Pt (6 at 2.81 and 3 at 2.83 Å) and 3 Ag at 2.85 Å [cuboctahedron]", "Ag": "6 Ag at 2.81 Å, 3 Pt at 2.85 Å and 3 Au at 2.91 Å [cuboctahedron]", "Au": "6 Au at 2.81 Å, 3 Pt at 2.89 Å and 3 Ag at 2.91 Å [cuboctahedron]"}, "lowest_mixture_of_other_formulas": [{"formula": "AgAu3", "space_group": "Pm-3m", "share_of_atoms": 0.333, "formation_energy_eV_per_atom": -0.06, "structure_is_from": "the Materials Project"}, {"formula": "PtAg", "space_group": "R-3m", "share_of_atoms": 0.333, "formation_energy_eV_per_atom": -0.082, "structure_is_from": "the Materials Project"}, {"formula": "Pt", "share_of_atoms": 0.333}], "energy_above_that_mixture_meV_per_atom": 37}, "structure": {"cell": {"a": 2.807, "c": 28.432}, "sites": [["Pt", "3a", 0, 0, 0], ["Pt", "3a", 0, 0, 0.2517], ["Ag", "3a", 0, 0, 0.5025], ["Au", "3a", 0, 0, 0.7507]], "relaxed_in": "r²SCAN", "before_relaxation": {"source": "a calculated one from the Alexandria database", "space_group": "R3m", "cell": {"a": 2.839, "c": 28.532}, "sites": [["Pt", "3a", 0, 0, 0], ["Pt", "3a", 0, 0, 0.2523], ["Ag", "3a", 0, 0, 0.503], ["Au", "3a", 0, 0, 0.7505]]}}, "notes_on_the_results": {"notes": ["Another structure of this formula, one from our own calculations in space group P2/m, lies 37 meV per atom below the crystal. That structure has a formation energy of −0.047 eV per atom and 16.2 Å³ per atom, and is listed with 4 atoms in its primitive cell. On its own mesh of k-points, that structure's gap is zero in r²SCAN.", "No lower state came from starting with parallel or opposed spins. The first, coarse run had moments, which died in the relaxation."]}, "run_times": {"relaxation_and_ground_state": ["The learned potential PET-MAD, first guess at the structure, which DFT may not use (4 atoms): 10 s on 4 vCPUs (Intel Xeon).", "r²SCAN single point, 9 runs: from 6 s (4 atoms, 722 k-points, light settings) to 40 s (8 atoms, 361 k-points, spin-polarised, light settings) on 4 vCPUs (Intel Xeon), summing to 2.3 min.", "r²SCAN single point, 2 runs (8 atoms, 392 k-points, spin-polarised, light settings): 13 to 41 s each on 16 vCPUs (Intel Xeon).", "r²SCAN relaxation, 2 runs (4 atoms, 675 k-points, spin-polarised, 5 steps): 22 s each on 4 vCPUs (Intel Xeon).", "r²SCAN relaxation (4 atoms, 3,456 k-points, 5 steps): 20 s on 16 vCPUs (Intel Xeon).", "r²SCAN single point with band energies (4 atoms, 784 k-points, bands at 338 k-points): 45 s on 4 vCPUs (Intel Xeon).", "r²SCAN single point with density of states (4 atoms, 2,000 k-points): 37 s on 4 vCPUs (Intel Xeon).", "r²SCAN+SOC single point with density of states (4 atoms, 2,000 k-points): 17 s on 16 vCPUs (Intel Xeon).", "Together these used 43 vCPU-minutes."]}}